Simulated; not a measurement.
{"formula": "Ca3AgP", "space_group": "Pnma", "property": "relaxed structure and formation energy", "method": {"name": "r²SCAN+rVV10", "program": "dft"}, "notes": ["A learned potential took the relaxation's first steps, and DFT finished it. No distortion of lower symmetry was looked for, except any that an order of spins or orbitals brings, so the crystal may be unstable against one.", "The hull is built from a list of measured and predicted phases of these elements, in the same method. Most of those were relaxed by a learned potential and then loosely by DFT, which in a few left the potential's cell as it was.", "In our tests the cohesive energies of 22 transition metals missed by 0.4 eV per atom on average, and a compound carries its elements' errors in proportion.", "The states at the Fermi level are averaged over about 0.1 eV.", "A label such as Ca1 counts that element's sites, in the structure's order.", "The formation energy is relative to fcc Ca, fcc Ag and black P (measured enthalpies usually start from red P or else from white P, which lies higher).", "Our list of phases has no other structure of this formula, so none was compared."], "values": {"formation_energy_eV_per_atom": -0.73, "energy_above_hull_meV_per_atom": 71, "cohesive_energy_eV_per_atom": 3.4, "band_gap_eV": 0.0, "states_at_fermi_level_per_eV_per_atom": 0.54, "unenhanced_sommerfeld_coefficient_mJ_per_K2_per_mol_of_atoms": 1.27, "density_g_per_cm3": 3.14, "volume_Å3_per_atom": 27.38, "magnetic_order": "none", "dimensions_of_bonding": 3, "is_polar": false, "nearest_neighbours_Å": {"Ca–P": 2.89, "Ca–Ag": 3.02}, "neighbours": {"Ca1": "3 P (2 at 2.92 and 1 at 2.98 Å) and 2 Ag at 3.33 and 3.46 Å [CaP₃, with angles of 96 and 97°]", "Ca2": "1 P at 2.95 Å and 4 Ag (2 at 3.02 and 2 at 3.17 Å)", "Ca3": "3 P (2 at 2.89 and 1 at 2.99 Å) and 2 Ag at 3.23 Å [CaP₃, with angles of 99 and 107°]", "Ag": "8 Ca at 3.02 to 3.46 Å", "P": "7 Ca at 2.89 to 2.99 Å"}, "shortest_distances_of_other_pairs_Å": {"Ca–Ca": 3.47}, "lowest_mixture_of_other_formulas": [{"formula": "Ca5P3", "space_group": "P6_3/mcm", "share_of_atoms": 0.533, "formation_energy_eV_per_atom": -1.28, "structure_is_by_analogy": true}, {"formula": "Ca5Ag3", "space_group": "I4/mcm", "share_of_atoms": 0.267, "formation_energy_eV_per_atom": -0.235, "structure_is_from": "the Materials Project"}, {"formula": "CaAg", "space_group": "Cmcm", "share_of_atoms": 0.2, "formation_energy_eV_per_atom": -0.279, "structure_is_from": "the Materials Project"}], "energy_above_that_mixture_meV_per_atom": 71}, "structure": {"cell": {"a": 7.532, "b": 4.385, "c": 16.579}, "sites": [["Ca", "4c", 0.0131, 0.25, 0.0988], ["Ca", "4c", 0.171, 0.25, 0.7136], ["Ca", "4c", 0.368, 0.25, 0.9439], ["Ag", "4c", 0.1304, 0.25, 0.3008], ["P", "4c", 0.2636, 0.25, 0.5409]], "relaxed_in": "r²SCAN+rVV10", "before_relaxation": {"source": "a calculated one from the Open Quantum Materials Database", "space_group": "Pnma", "cell": {"a": 7.594, "b": 4.431, "c": 16.657}, "sites": [["Ca", "4c", 0.0141, 0.25, 0.0984], ["Ca", "4c", 0.17, 0.25, 0.7132], ["Ca", "4c", 0.3668, 0.25, 0.945], ["Ag", "4c", 0.131, 0.25, 0.3023], ["P", "4c", 0.2643, 0.25, 0.541]]}}, "notes_on_the_results": {"notes": ["Through their 3 P, Ca1 and Ca3 each share edges with 3 Ca, and corners with 12 Ca (Ca–P–Ca 71 to 161°). Through its 1 P, Ca2 shares corners with 6 Ca (Ca–P–Ca 71 to 155°). That count leaves out Ag.", "No lower state came from starting with parallel or opposed spins."], "on_the_method": {"known_error": "On compounds with a large volume per atom in our tests, it missed measured formation enthalpies by 0.06 eV per atom and volumes by 1.7% on average. Its competing phases and elements may have used any of our builds. Put on one zero, their energies agreed within 0.13 meV per atom in nine of ten, but about one magnetic run in fifty ended in another state."}}, "run_times": {"relaxation_and_ground_state": ["The learned potential PET-MAD, first guess at the structure, which DFT may not use (20 atoms): 13 s on 4 vCPUs (AMD EPYC).", "r²SCAN+rVV10 single point (20 atoms, 16 k-points, spin-polarised): 86 s on 4 vCPUs (Intel Xeon).", "r²SCAN+rVV10 single point, 12 runs (20 atoms): from 9 s (64 k-points, light settings) to 2.8 min (64 k-points, spin-polarised, light settings) on 16 vCPUs, summing to 9.8 min.", "r²SCAN+rVV10 relaxation (20 atoms, 80 k-points, 5 steps): 36 s on 16 vCPUs (Intel Xeon).", "r²SCAN+rVV10 single point with band energies (20 atoms, 84 k-points, bands at 114 k-points): 22 s on 16 vCPUs (AMD EPYC).", "Together these used 3.0 vCPU-hours."]}}